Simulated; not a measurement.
{"property": "capture of carriers at a defect's level", "host": "monoclinic ZrO₂", "formula": "ZrO2", "space_group": "P2_1/c", "defect": "Pt on a site of Zr", "symbol": "Pt_Zr", "level": "(0/-1)", "series": ["Capture at the levels of Pt_Zr in monoclinic ZrO₂", "Capture at the (0/-1) level of Pt_Zr in monoclinic ZrO₂, alone and with a neighbouring defect", "Capture at the (0/-1) level of defects on a site of Zr in monoclinic ZrO₂", "Capture at the (0/-1) level of Pt on a cation's site, in several hosts"], "method": "Every value is calculated by DFT, and not measured, in our plane-wave PAW DFT code. Each is under its method's name: the screened hybrid HSE06; DD-r²SCAN, which is r²SCAN with a share of 1/ε∞ = 0.206 of unscreened exact exchange; the middle-range hybrid HISS; or plain r²SCAN, whose gap is too narrow. The cell has 144 sites, on r²SCAN's lattice, with one mean-value k-point and smooth cutoffs centred on 510 eV (HSE06 and HISS) and 570 eV (DD-r²SCAN and r²SCAN). Each charge's start came from a search of many sites, shapes and spins in r²SCAN and HSE06. HSE06 relaxed those starts. To find two states that a downhill path joins, one charge's structure is then given the other charge and relaxed. Each method relaxed both states at those spins, and followed each along the line through the minima, with closed shells kept unpolarised. Lower electronic states were searched for at both minima's structures, and not at the other points. The points take a looser SCF tolerance than the default, which moved a test's energy by under 0.2 meV. Where the carrier leaves its orbital on the defect, the difference of the two curves is extended as a straight line. Levels have Kumagai and Oba's correction (Phys. Rev. B 89, 195205), and count from that method's own band edges. The ions beyond the cell are added, as a second vibration that a point charge displaces, to the relaxation energies, Huang–Rhys factors, light, barriers and cross-sections. Cross-sections follow Alkauskas, Yan and Van de Walle (Phys. Rev. B 90, 075202), on each method's anharmonic curves. All take HSE06's electron–phonon coupling with the bands within 26 meV of the edge, uncorrected for the cell's charge, and a point charge's Sommerfeld factor at HSE06's harmonic mean mass. That analysis is by our own code. There is no spin–orbit coupling, dispersion term, vibrational entropy or narrowing of the gap by vibrations.", "lab_check": {"result": "This kind missed most of the marks that were set before it was compared with measurements. Only its levels passed. The figures are HSE06's, mostly for Si, Ge and GaN, and no gate oxide or silicon nitride was checked.", "levels": "Passed in HSE06 and DD-r²SCAN, and missed in the other two. 55 of 57 were found, and missed by 0.13 eV on average (10% of the gap), and by up to 0.67. DD-r²SCAN's missed by 0.13, HISS's by 0.18 and r²SCAN's by 0.28. Differences within a host missed by 0.14 eV, which is 90% of their mean size, though those over 0.2 eV had the right sign in 93% of pairs. The only three in oxides (Ga₂O₃ and ZnO) were all about 0.4 eV too shallow (34 to 71% of their depth). HSE06's gaps of GaN and AlN are 8% too narrow, and the other hybrids' 5 to 16% too wide. Oxides' gaps may be further off.", "relaxation_energies": "Missed. 20 were too large by 0.17 eV on average (53% of the measured mean), as an offset and not a factor, and the other hybrids' were larger still. In GaN about 0.07 eV of that comes from how the measured ones are defined. Changes within a host were good to 28%, and those over 0.1 eV had the right sign in 96% of pairs. Ten phonon energies were 37% too low, largely as they leave out the ions beyond the cell.", "light": "Missed. All 16 energies were too low, by 0.45 eV on average (17%; DD-r²SCAN's missed by 12% and HISS's by 11%) and by up to 1.3 in ZnO, though changes over 0.2 eV within a host all had the right sign. Ten widths in GaN were within 11% on average, but their order was unreliable.", "cross_sections": "Missed badly. 30 of 44 got a value. The 16 that release under three times their relaxation energy were off by a median factor of 10, and by up to 10⁵. The other 14 were off by a median factor of about 6,000, and by up to 10¹⁰ or more, nearly all too low, as were all 7 at attractive centres.", "barriers": "Missed. The cross-sections' own had a value for only 11, which missed by 0.02 eV on average, or as much as their size. Of the 16 classical barriers on the curves, 8 were under 0.1 eV, and the rest were 0.12 to 2.3 eV. So a high barrier or a small cross-section here doesn't show that the real capture is slow."}, "known_error": "A random sample, of 69 levels of 25 defects, was repeated in HSE06 in a cell about twice as large, at one k-point. In gaps over 2 eV the levels moved by 0.3% of the gap on average, the relaxation energies by 1.5% of their mean and the barriers by 5% of theirs. In narrower gaps those were 1.3%, 7% and 27%, the last mostly in a few cases. Cross-sections typically moved under twofold, but at worst by over 10⁵ (in Ge). By the later, fuller set of those repeats, about one in nine distances between the minima, and one in seven Huang–Rhys factors, moved by 10% or more. Searching 26 crossings in all coordinates changed their barriers by about 20% of their mean, and lowered 5 by over 0.1 eV. In a small cell, VASP's HSE06 repeated 172 sums of the two relaxation energies to 0.3% of their mean in the wider gaps, and to 0.5% in the narrower. In one more it ended in another electronic state, and was 55% higher. A barrier that rests on an extended curve is rough. Searching 47 defects again, with three times the random moves, found a state that was over 0.1 eV lower at 5 of their 154 stable charges (3%), all in oxides.", "definitions": "Q is the mass-weighted distance along the straight line from the higher charge's minimum (x = 0) to the lower's (x = 1). A charge's relaxation energy is its energy at the other's structure above its own minimum. Its phonon energy is from the cell's curvature along Q about that minimum, and its Huang–Rhys factor counts the phonons in its relaxation. A barrier on the curves is the least classical energy at which the two states meet, with the carrier at its band's edge. Tunnelling or a crossing off the line can make a real activation energy far lower, and a repulsive centre's field adds to it. Marcus's is (released − λ)²/4λ, for the mean relaxation energy λ, where the two are within twofold. A capture is inverted if it releases more than the final charge's relaxation energy. Light's energies are vertical ones, between the level and that band's edge. They're given where they lie in the gap and both charges keep the carrier on the defect, and don't show that it glows. A width is at half height, for a Gaussian. It takes one vibration along the line for all those in the cell, and so is narrower than they would give wherever soft and stiff ones both take part. A cross-section is for direct capture by many phonons alone, into one final structure, and is the coefficient over √(3kT/m), with the density-of-states mass. It leaves out capture through excited or hydrogen-like states, other vibrations, Auger capture and light, so a real one can be far larger. The carrier is taken to be in its band, though many oxides trap holes by themselves. A host's atom between the sites, with an empty site beside it, has sometimes just swung aside by about 1 Å, with its bonds whole. A small v is a vacancy.", "notes_with_values_in_HSE06_unless_they_name_another_method": ["In this host HSE06 traps a hole with no defect, about 0.18 eV from its band's edge. So a defect binds one only by as much as its level is deeper than that.", "Some of these results are doubtful; see the notes after them."], "band_gap_eV": {"HSE06": 5.29, "DD-r²SCAN": 6.01, "HISS": 6.14, "r²SCAN": 4.15}, "level_above_valence_band_eV": {"HSE06": 3.34, "DD-r²SCAN": 3.62, "HISS": 3.83, "r²SCAN": 2.71}, "distance_between_the_minima_u½Å": {"HSE06": 2.25, "DD-r²SCAN": 2.26, "HISS": 2.3, "r²SCAN": 2.12}, "longest_move_of_an_atom_Å": {"HSE06": 0.29, "DD-r²SCAN": 0.3, "HISS": 0.3, "r²SCAN": 0.27}, "part_of_each_relaxation_energy_from_ions_beyond_the_cell_eV": 0.27, "states": [{"charge": 0, "net_spin_μB": 0, "structure_in_HSE06": "One Pt lies 0.31 Å from a 7-fold site of Zr, with 6 O at 1.96 to 2.13 Å.", "relaxation_energy_eV": {"HSE06": 1.5, "DD-r²SCAN": 1.55, "HISS": 1.67, "r²SCAN": 1.33}, "phonon_energy_meV": {"HSE06": 51, "DD-r²SCAN": 52, "HISS": 53, "r²SCAN": 50}, "Huang_Rhys_factor": {"HSE06": 27.0, "DD-r²SCAN": 28.0, "HISS": 29.0, "r²SCAN": 24.0}}, {"charge": -1, "net_spin_μB": 1, "structure_in_HSE06": "One Pt lies 0.33 Å from a 7-fold site of Zr, with 6 O at 1.98 to 2.29 Å.", "relaxation_energy_eV": {"HSE06": 1.39, "DD-r²SCAN": 1.45, "HISS": 1.59, "r²SCAN": 1.17}, "phonon_energy_meV": {"HSE06": 42, "DD-r²SCAN": 42, "HISS": 44, "r²SCAN": 41}, "Huang_Rhys_factor": {"HSE06": 30.0, "DD-r²SCAN": 31.0, "HISS": 33.0, "r²SCAN": 25.0}}], "electron_capture": {"reaction": "Pt_Zr(0) + e⁻ → Pt_Zr(-1)", "centre": "neutral", "energy_released_eV": {"HSE06": 1.95, "DD-r²SCAN": 2.39, "HISS": 2.31, "r²SCAN": 1.44}, "barrier_rests_on_an_extended_curve_in": "HSE06, DD-r²SCAN, HISS and r²SCAN", "barrier_on_the_curves_eV": {"HSE06": 0.08, "r²SCAN": 0.02}, "Marcus's_barrier_eV": {"HSE06": 0.04, "DD-r²SCAN": 0.13, "HISS": 0.07, "r²SCAN": 0.01}, "emitted_light_eV": {"HSE06": 0.56, "DD-r²SCAN": 0.93, "HISS": 0.72, "r²SCAN": 0.27}, "its_width_at_0_K_eV": {"DD-r²SCAN": 0.62}, "absorbed_light_that_frees_the_carrier_eV": {"HSE06": 3.46, "DD-r²SCAN": 3.94, "HISS": 3.98, "r²SCAN": 2.77}, "doubts_on_the_cross_section": "With the coupling at Pt_Zr(0) instead, HSE06 gives 6.9e-17 cm².", "direct_multiphonon_cross_section_at_300_K_cm²": {"HSE06": 2.1e-15, "DD-r²SCAN": 1.6e-16, "HISS": 1.1e-15, "r²SCAN": 6.7e-15}, "its_range_among_the_hybrids_in_decades": 1.1, "in_HSE06": {"coupling_eV_per_u½Å": 0.025, "coupling_taken_at": "Pt_Zr(-1)", "Sommerfeld_factor_at_300_K": 1.0, "coefficient_at_300_K_cm³_per_s": 1.4e-08, "cross_section_cm²": {"150 K": 2.3e-15, "450 K": 2.2e-15}, "its_activation_energy_near_300_K_eV": 0.0}}, "hole_capture": {"reaction": "Pt_Zr(-1) + h⁺ → Pt_Zr(0)", "centre": "attractive", "energy_released_eV": {"HSE06": 3.34, "DD-r²SCAN": 3.62, "HISS": 3.83, "r²SCAN": 2.71}, "Marcus's_barrier_eV": {"HSE06": 0.62, "DD-r²SCAN": 0.75, "HISS": 0.74, "r²SCAN": 0.43}, "emitted_light_eV": {"HSE06": 1.83, "DD-r²SCAN": 2.07, "HISS": 2.15, "r²SCAN": 1.38}, "its_width_at_0_K_eV": {"HSE06": 0.63, "DD-r²SCAN": 0.64, "HISS": 0.67, "r²SCAN": 0.6}, "absorbed_light_that_frees_the_carrier_eV": {"HSE06": 4.73, "DD-r²SCAN": 5.08, "HISS": 5.42, "r²SCAN": 3.88}, "doubts_on_the_cross_section": "With the coupling at Pt_Zr(-1) instead, HSE06 gives 4.8e-23 cm². An attractive centre often captures much faster through its hydrogen-like states.", "direct_multiphonon_cross_section_at_300_K_cm²": {"HSE06": 4.3e-21, "DD-r²SCAN": 1.8e-22, "HISS": 1.6e-22, "r²SCAN": 6.6e-19}, "its_range_among_the_hybrids_in_decades": 1.4, "in_HSE06": {"coupling_eV_per_u½Å": 0.0051, "coupling_taken_at": "Pt_Zr(0)", "Sommerfeld_factor_at_300_K": 13.0, "coefficient_at_300_K_cm³_per_s": 2.8e-14, "cross_section_cm²": {"150 K": 8.8e-22, "450 K": 3.2e-20}, "its_activation_energy_near_300_K_eV": 0.11}}, "agreement_between_methods": {"the_level_lies": {"in the gap's upper half": "HSE06, DD-r²SCAN, HISS and r²SCAN"}, "the_lower_barrier_on_the_curves_is": {"the electron's": "HSE06, DD-r²SCAN, HISS and r²SCAN"}, "the_electron's_capture_is": {"inverted": "HSE06, DD-r²SCAN, HISS and r²SCAN"}, "the_hole's_capture_is": {"inverted": "HSE06, DD-r²SCAN, HISS and r²SCAN"}, "range_of_λ_among_the_hybrids_as_percent_of_its_mean": 12}, "atoms_in_HSE06": {"orbital_that_takes_the_carrier": "By Löwdin's projections at x = 0.5 and one k-point, which can make like atoms differ, it has 48% on Pt1 (mostly d), 14% on O4 (mostly p) and 11% on O3 (mostly p), and 1% on the half of the atoms that is furthest from the defect.", "bonds_and_near_distances_that_change_most_Å_from_0_to_-1": ["O3–Pt1 2.033 → 2.293", "O4–Pt1 2.044 → 2.283", "Zr4–O4 2.123 → 1.991", "Zr2–O3 2.305 → 2.185", "O4–Zr3 2.190 → 2.074", "Zr1–O3 2.224 → 2.116"], "columns": "atom | place at x = 0, in Å from the defect's middle | move to x = 1, in Å | moments at x = 0 and 1, in μB | Bader charges likewise", "nearest_atoms": ["Pt1 | 0.00 0.00 0.00 | 0.00 0.03 0.00 | 0.00 0.65 | 1.69 1.39", "O1 | -0.72 -0.82 -1.63 | -0.02 -0.02 0.00 | 0.00 0.01 | -1.15 -1.18", "O2 | -1.69 1.00 -0.04 | -0.03 0.00 0.01 | 0.00 0.01 | -1.17 -1.19", "O3 | 1.09 1.41 -0.97 | 0.22 0.17 -0.09 | 0.00 0.10 | -1.24 -1.30", "O4 | -1.01 -1.50 0.96 | -0.09 -0.18 0.08 | 0.00 0.12 | -1.19 -1.23", "O5 | 1.59 -1.17 -0.62 | 0.04 0.01 -0.04 | 0.00 0.01 | -1.25 -1.29", "O6 | 0.77 1.18 1.60 | 0.02 0.07 0.00 | 0.00 0.01 | -1.26 -1.28", "Zr1 | 2.76 0.31 -1.94 | 0.01 0.02 0.00 | 0.00 0.01 | 2.73 2.73", "Zr2 | 2.30 2.43 0.71 | 0.02 0.02 -0.03 | 0.00 0.00 | 2.73 2.73", "Zr3 | -0.30 -2.24 2.90 | -0.04 -0.03 -0.02 | 0.00 0.01 | 2.72 2.72", "Zr4 | -2.75 -2.68 0.68 | -0.02 -0.04 0.04 | 0.00 0.02 | 2.73 2.71", "O7 | 1.64 3.93 -0.72 | 0.01 0.10 0.02 | 0.00 0.00 | -1.39 -1.39"]}, "curves_in_HSE06": {"columns": "x | Q in u½Å | the cell's energy in eV above its own minimum, of Pt_Zr(0) | of Pt_Zr(-1). Brackets mark a point that the curve leaves out, as one charge's electrons are changing their state there or before it, and a dash one that wasn't obtained.", "points": ["-1.10 | -2.47 | 2.640 | –", "-0.84 | -1.90 | 1.434 | –", "-0.58 | -1.31 | 0.630 | –", "-0.31 | -0.71 | 0.168 | (1.811)", "0.00 | 0.00 | 0.000 | 1.119", "0.25 | 0.56 | 0.091 | 0.623", "0.50 | 1.13 | 0.345 | 0.272", "0.75 | 1.69 | 0.732 | 0.067", "1.00 | 2.25 | 1.234 | 0.000", "1.36 | 3.06 | 2.122 | 0.132", "1.77 | 3.99 | 3.328 | 0.588", "2.20 | 4.97 | 4.738 | 1.388", "2.67 | 6.02 | (6.280) | 2.587"]}, "host_crystal": {"primitive_cell_Å": ["5.1534 0.0000 -0.0098", "0.0000 5.2249 0.0000", "-0.8617 0.0000 5.2606"], "supercell_matrix": [[-1, -2, -1], [1, -2, 1], [-2, 1, 1]], "nearest_image_Å": 12.5, "means_over_directions_in_r²SCAN": {"optical_permittivity": 4.86, "static_permittivity": 20.1, "mean_longitudinal_optical_phonon_meV": 87}, "masses_of_one_band_and_valley_in_HSE06": {"electron": {"density_of_states": 3.1, "harmonic_mean": 1.4}, "hole": {"density_of_states": 3.3, "harmonic_mean": 2.6}}}, "notes_on_the_results": {"notes_with_values_in_HSE06_unless_they_name_another_method": ["Pt_Zr(-1) is never the lowest charge (a negative U), by at least 0.44 eV: 0 and -2 are equal at 2.90 eV from the valence band's edge."]}, "run_times": ["HSE06 relaxation and search for lower electronic states in our DFT code, 3 runs (144 atoms): 26 to 33 s each on one H100.", "HSE06 in our DFT code: both charges' relaxations, the points of both curves, and the searches for lower electronic states (144 atoms): 176 s on one H100.", "HSE06 relaxation of the perfect supercell, and band edges in the primitive cell, in our DFT code (144 atoms): 16 s on one H200.", "HSE06 electron–phonon couplings with the band edges in our DFT code (144 atoms): 131 s on one H100.", "DD-r²SCAN in our DFT code: both charges' relaxations, the points of both curves, and the searches for lower electronic states (144 atoms): 236 s on one H100.", "DD-r²SCAN relaxation of the perfect supercell, and band edges in the primitive cell, in our DFT code (144 atoms): 15 s on one H200.", "HISS in our DFT code: both charges' relaxations, the points of both curves, and the searches for lower electronic states (144 atoms): 259 s on one H100.", "HISS relaxation of the perfect supercell, and band edges in the primitive cell, in our DFT code (144 atoms): 33 s on one H200.", "r²SCAN in our DFT code: both charges' relaxations, the points of both curves, and the searches for lower electronic states (144 atoms): 871 s on 32 vCPUs (AMD EPYC 9755).", "r²SCAN relaxation of the perfect supercell, and band edges in the primitive cell, in our DFT code (144 atoms): 18 s on 32 vCPUs (Intel Xeon)."]}